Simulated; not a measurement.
{"formula": "C12H16ClN5O2S", "space_group": "P-1", "property": "spin–orbit splittings at the band edges", "method": {"name": "r²SCAN with spin–orbit coupling", "program": "dft", "known_error": "In our tests on 11 semiconductors with no atom heavier than tellurium, r²SCAN's split-off energies were typically 5% under the measured ones (in Carrier and Wei, arXiv:cond-mat/0403409), while its gaps are usually too narrow, and its spin splittings have had only one test against measurement (Sakano et al., arXiv:1205.3005)."}, "notes": ["The bands, and so the gap, were made self-consistent with spin–orbit coupling, with no atom moved.", "The crystal has an inversion, which with time reversal keeps every level twofold, so no band's spins are split.", "Coordinates of k are in the reciprocal axes of the conventional cell.", "The remaining notes are on the crystal's structure and ground state.", "In a crystal of molecules, the gap in r²SCAN+rVV10 was typically 35 to 45% narrower than by G₀W₀ in our tests."], "values": {"r²SCAN_gap_without_the_coupling_eV": 2.93, "r²SCAN_gap_with_the_coupling_eV": 2.93, "valence_top_at": "zone-boundary point k = (0, 0.5, 0)", "conduction_bottom_at": "zone-boundary point k = (0.5, 0, 0)", "valence_spin_splitting_meV": 0, "valence_spin_splitting_coefficient_α_eV_Å": 0, "conduction_spin_splitting_meV": 0, "conduction_spin_splitting_coefficient_α_eV_Å": 0}, "structure": {"cell": {"a": 7.385, "b": 7.535, "c": 13.652, "alpha": 86.04, "beta": 74.1, "gamma": 83.92}, "sites": [["C", "2i", 0.0175, 0.4705, 0.3243], ["C", "2i", 0.0488, 0.7544, 0.9804], ["C", "2i", 0.1946, 0.5515, 0.3154], ["C", "2i", 0.2503, 0.127, 0.4209], ["C", "2i", 0.2648, 0.1598, 0.5165], ["C", "2i", 0.3905, 0.8318, 0.9916], ["C", "2i", 0.399, 0.1602, 0.3345], ["C", "2i", 0.4287, 0.2245, 0.528], ["C", "2i", 0.423, 0.7427, 0.5588], ["C", "2i", 0.4378, 0.7735, 0.6546], ["C", "2i", 0.4471, 0.2535, 0.6274], ["C", "2i", 0.4612, 0.6616, 0.2442], ["H", "2i", 0.0012, 0.8021, 0.0578], ["H", "2i", 0.0415, 0.3433, 0.0311], ["H", "2i", 0.0458, 0.3323, 0.3006], ["H", "2i", 0.0591, 0.4562, 0.726], ["H", "2i", 0.0508, 0.8638, 0.9234], ["H", "2i", 0.068, 0.5256, 0.5969], ["H", "2i", 0.1248, 0.0751, 0.4115], ["H", "2i", 0.1487, 0.1332, 0.5826], ["H", "2i", 0.2051, 0.1533, 0.7319], ["H", "2i", 0.2741, 0.0787, 0.2409], ["H", "2i", 0.305, 0.5556, 0.151], ["H", "2i", 0.295, 0.6961, 0.5499], ["H", "2i", 0.3108, 0.8759, 0.0671], ["H", "2i", 0.3223, 0.7521, 0.7218], ["H", "2i", 0.3875, 0.9381, 0.9335], ["H", "2i", 0.4638, 0.2166, 0.0114], ["O", "2i", 0.2745, 0.5095, 0.048], ["O", "2i", 0.3928, 0.1302, 0.2399], ["N", "2i", 0.2438, 0.6041, 0.3941], ["N", "2i", 0.3225, 0.5806, 0.2234], ["N", "2i", 0.3267, 0.2192, 0.7185], ["N", "2i", 0.378, 0.2712, 0.8007], ["N", "2i", 0.4126, 0.6725, 0.3478], ["S", "2i", 0.2838, 0.6487, 0.9605], ["Cl", "2i", 0.0365, 0.9725, 0.236]], "relaxed_in": "r²SCAN+rVV10", "starting_structure": "a measured one, of the deuterated compound, from the Crystallography Open Database"}, "ground_state": {"method": "r²SCAN+rVV10", "program": "dft", "energy_above_hull_meV_per_atom": 244, "magnetic_order": "none"}, "notes_on_the_results": {"notes": ["Without the coupling, neither edge is a threefold level that lies clear of the other bands, so no split-off energy is given."]}, "run_times": {"this_property": ["r²SCAN single point, 2 runs (74 atoms): 8 s (18 k-points) and 36 s (60 k-points) on 16 vCPUs (Intel Xeon).", "r²SCAN single point with band energies, 2 runs (74 atoms, 18 k-points): 32 s (bands at 45 k-points) and 51 s (bands at 74 k-points) on 16 vCPUs (Intel Xeon).", "r²SCAN+SOC single point with band energies (74 atoms, 18 k-points, with a search for the band edges over many further k-points): 64 s on 16 vCPUs (Intel Xeon).", "Together these used 51 vCPU-minutes."]}}